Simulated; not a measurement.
{"fragment": "Hf(N(CH3)2)(NH2)", "formula": "HfC2H8N2", "face": "HfN(100)", "about": "Part of a network of reactions for the thermal atomic layer deposition of HfN on itself. The slab was cut from the crystal at rev-vdW-DF2's lattice (a = 4.529 Å), and is 6.9 Å thick, with its lowest 50% of atoms held and Hf and N outermost. In rev-vdW-DF2 it had the lowest surface energy of 6 endings with the film's own formula, of 6 low-index faces that aren't polar, each in its smallest cell. In rev-vdW-DF2's tests of this slab with Cl, CO and an adatom, a finer k-mesh than the energies' moved an energy of adsorption by up to 0.02 eV (1.1%), a wider cell (where the site was the same) by 0.01 eV (0.6%), and more held layers by 0.07 eV (3.0%), where the percentages are of those energies' mean size. Its low work function can bring the program's warning of density in the vacuum, but 7.5 Å more vacuum moved the energies of NH₃, NH₂ and Br by at most 0.001 eV (0.1% of their binding). Vibrations are taken on a rigid slab, so by the reduced mass the stretch of a bond to one of its N, other than H's, can be a quarter or more too low.", "method": "Plane-wave PAW DFT. rev-vdW-DF2 made the structures and vibrations, from starts that learned potentials proposed, and r²SCAN+rVV10, optB88-vdW and RPBE are single points on those structures. optB88-vdW is close kin to rev-vdW-DF2, so their agreement shows little, and RPBE has no dispersion, so it binds large fragments too weakly. A star marks what is adsorbed. Each fragment is alone in its cell on a clean face, where a film that grows is crowded and rough. Energies are electronic, with no zero-point energy unless they say so. The slab is Hf40N40, with its lowest 40 atoms held, in a cell of 1.03 nm² by 25 Å, with a dipole correction. Its k-mesh is 2×2 shifted for structures and 3×3 for energies, which are extrapolated from a Gaussian smearing of 0.2 eV. Each energy had a search for lower electronic states. rev-vdW-DF2's also tested for a magnet, and the other methods have spin only where it found one. Free molecules and solids were relaxed in rev-vdW-DF2 too, in cells and meshes of their own, and each method has one cutoff for them and the slab. Atoms count as bonded within 1.22 times the sum of their covalent radii plus 0.1 Å, and hollows of different stacking aren't told apart. Wavenumbers are with the slab held still, so by the reduced mass the stretch of a bond to one of its atoms is too low, by up to about half where that atom is much the lighter.", "search": "The learned potential PET-MAD relaxed 112 starts, which were made by docking it at random sites. It then tried 96 changes to the lowest. Another learned potential relaxed 144 more starts. DFT relaxed 2 of the proposed structures.", "known_errors": ["Against 9 binding energies of H, O and small molecules on Ru, Rh and Ir, derived from measurements, the mean absolute error was 0.33 eV (29% of the mean size) in rev-vdW-DF2, 0.49 (43%) in r²SCAN+rVV10, 0.33 (29%) in optB88-vdW and 0.29 (25%) in RPBE. In rev-vdW-DF2, all of them were too strong. RPBE's error is mostly that of NH₃ and two alkanes, which it binds too weakly or not at all. In rev-vdW-DF2, 7 differences between them of over 0.2 eV (0.61 on average) were 25% off, and 100% had the right sign. So rev-vdW-DF2 missed our pass mark (0.2 eV and 25%, with differences under 50% off and 85% right in sign). Trends between faces are barely tested. No measured case had a halogen, a precursor or a large ligand, or was on Mo or a compound.", "In all 26 whole reactions that were checked against tabulated enthalpies (of metal halides, carbonyls and RuO₄), all four methods put the way from the gaseous precursor to the film too far uphill, by a mean 1.6 to 1.9 eV a molecule (47% to 57% of the mean size). Their spread doesn't show this error, and how it's shared among the steps is unknown.", "A random 75 early fragments were searched again, about three times as hard and from another seed. In rev-vdW-DF2 that found a state over 0.1 eV lower (3% of a mean formation energy) in 6 of them, by at most 0.8 eV. The larger ones among them had had about 50 to 65 starts on PET-MAD, where later ones have 112."], "formation_energy_eV": {"reaction": "Hf(solid) + 2 CH4(g) + 2 NH3(g) → Hf(N(CH3)2)(NH2)* + 3 H2(g)", "rev-vdW-DF2": -0.57, "r²SCAN+rVV10": -0.68, "optB88-vdW": -0.87, "RPBE": 1.22, "range": "2.09 eV, 250% of their mean size (0.30 eV without RPBE)", "signs": "differ, but only by RPBE's"}, "in_rev-vdW-DF2": {"bonded": "Hf to 4 Hf and 1 N; N to 1 Hf (×2)", "bonds_to_the_slab_Å": {"Hf1–N(s)": [2.06], "Hf1–Hf(s)": [3.07, 3.11, 3.12, 3.12], "N6–Hf(s)": [2.39], "N11–Hf(s)": [2.34]}, "own_bonds_Å": {"Hf1–N6": 2.22, "C2–N6": 1.47, "N6–C7": 1.47, "Hf1–N11": 2.17}, "bader_charge_e": -0.29, "bader_charges_e": {"Hf1": 1.16, "C2": 0.3, "N6": -1.23, "C7": 0.3, "N11": -1.36}, "work_function_eV": {"clean": 2.87, "with_it": 2.65}, "d_band_centre_of_the_bonded_atoms_when_clean_eV": 1.44, "largest_move_of_a_slab_atom_Å": 0.14, "wavenumbers_cm-1": "69 85 88 121 127 150 163 223 242 261 275 296 365 418 464 479 594 622 891 1024 1062 1097 1112 1199 1364 1389 1410 1423 1436 1448 1458 2773 2788 2878 2881 2988 2993 3310 3392", "structure_Å": "Hf1 0.00 0.00 2.02; C2 -2.01 2.32 2.94; H3 -1.16 2.92 2.59; H4 -2.95 2.85 2.66; H5 -1.99 2.28 4.05; N6 -1.97 0.97 2.35; C7 -3.07 0.19 2.93; H8 -4.06 0.61 2.64; H9 -3.03 0.18 4.03; H10 -3.02 -0.85 2.57; N11 1.93 -0.96 2.32; H12 1.96 -1.90 2.74; H13 2.69 -0.41 2.73; Hf(s) -2.03 1.02 -0.03; Hf(s) 1.08 2.06 -0.05; Hf(s) 2.11 -1.06 -0.01; Hf(s) -1.00 -2.10 -0.05; N(s) 0.04 -0.02 -0.04"}, "run_times": ["a search for a fragment's poses with the learned potential PET-MAD (93 atoms): 1,129 s on 16 vCPUs (Intel Xeon).", "relaxations with a learned potential, and not DFT (93 atoms): 32 s on one shared H100.", "rev-vdW-DF2 relaxation of a slab, 3 runs (80 to 93 atoms): 41 to 526 s each on 16 vCPUs (AMD EPYC, Intel Xeon).", "rev-vdW-DF2 single point on a slab, with a search for lower electronic states, 3 runs (80 to 93 atoms): 50 to 812 s each on 16 vCPUs (AMD EPYC, Intel Xeon).", "r²SCAN+rVV10 single point on a slab, with a search for lower electronic states, 2 runs (80 to 93 atoms): 185 to 191 s each on 16 vCPUs (AMD EPYC).", "optB88-vdW single point on a slab, with a search for lower electronic states, 2 runs (80 to 93 atoms): 68 to 108 s each on 16 vCPUs (AMD EPYC, Intel Xeon).", "RPBE single point on a slab, with a search for lower electronic states, 2 runs (80 to 93 atoms): 60 to 354 s each on 16 vCPUs (AMD EPYC, Intel Xeon).", "rev-vdW-DF2 force constants of an adsorbate by finite differences in the DFT code, 3 runs (93 atoms): 512 to 1,214 s each on 16 vCPUs (AMD EPYC, Intel Xeon)."]}